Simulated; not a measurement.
{"formula": "CaCoSn3", "space_group": "I4mm", "property": "electric field gradients and quadrupole couplings", "method": {"name": "r²SCAN", "program": "dft", "known_error": "In our tests on 74 crystals, 83 quadrupole couplings of various elements lay typically 10% from the measured ones, and within 25% four times in five, though small ones can be far off."}, "notes": ["The gradients are for atoms at rest. Vzz is the tensor's principal value of largest size. A coupling is the size of eQVzz/h, for the isotope's tabulated quadrupole moment Q (Stone, IAEA, INDC(NDS)-0833, 2021). A site's number counts its element's sites in the structure's order.", "Spin–orbit coupling is left out, which can move the gradients at and beside Sn. In our tests it moved some heavy elements' by next to nothing, and Bi's in Bi₂Se₃ by over half.", "The remaining notes are on the crystal's structure and ground state.", "r²SCAN puts the magnetic metals Cr, Fe and Co too low in energy beside many of their compounds, so one that has been made can seem unstable, most of all where that element is among its competing phases. r²SCAN puts grey tin, the reference for Sn, about 0.1 eV per atom too far below white tin, the metal (against the real difference in Mehl et al., arXiv:2010.07168). So a metal's formation energy can be about 0.1 eV too high for each Sn atom, as our fit to measured intermetallics also finds, with a wide scatter. That changes its energy above the hull only where elemental Sn is a competing phase."], "caution": "Some of these results are doubtful; see the notes after them.", "structure": {"cell": {"a": 4.642, "c": 10.855}, "sites": [["Ca", "2a", 0, 0, 0], ["Co", "2a", 0, 0, 0.3327], ["Sn", "2a", 0, 0, 0.5542], ["Sn", "4b", 0, 0.5, 0.2474]], "relaxed_in": "r²SCAN", "starting_structure": "a calculated one from the Open Quantum Materials Database"}, "values": {"sites": {"Ca": {"Vzz_1e21_V_per_m2": 0.5, "asymmetry": 0.0, "isotope": "43Ca", "quadrupole_coupling_size_MHz": 0.492, "highest_NQR_line_MHz": 0.105}, "Co": {"Vzz_1e21_V_per_m2": -1.09, "asymmetry": 0.0, "Vzz_axis": "along c (towards a neighbouring Sn)", "isotope": "59Co", "quadrupole_coupling_size_MHz": 11.0, "highest_NQR_line_MHz": 2.37}, "Sn1": {"Vzz_1e21_V_per_m2": -12.4, "asymmetry": 0.0}, "Sn2": {"Vzz_1e21_V_per_m2": 24.6, "asymmetry": 0.71}}}, "ground_state": {"method": "r²SCAN", "program": "dft", "energy_above_hull_meV_per_atom": 94, "magnetic_order": "none"}, "notes_on_the_results": {"notes": ["By Löwdin's projections, Co's d orbitals hold 8.12 electrons, and dxy + dx²−y² − (dxz + dyz)/2 − dz² is −0.06, with z along the axis of Vzz. These counts move charge from anions to cations, so they compare only between sites with like neighbours, and to about 0.03 electron. A positive imbalance makes Vzz more positive, but uneven p orbitals, which aren't counted, often outweigh it.", "At Ca, Sn1 and Sn2, a coarser mesh of k-points may change the gradient by up to a quarter, or by 0.04 × 10²¹ V/m² where it is small."]}, "run_times": {"this_property": ["r²SCAN single point with electric field gradients (5 atoms, 3,888 k-points): 22 s on 16 vCPUs (Intel Xeon).", "r²SCAN single point with electric field gradients (5 atoms, 1,600 k-points): 35 s on 4 vCPUs (Intel Xeon).", "r²SCAN single point (5 atoms, 864 k-points): 43 s on 4 vCPUs (Intel Xeon).", "Together these used 11 vCPU-minutes."]}}